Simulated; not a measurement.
{"formula": "Ga2AsP", "space_group": "R3m", "property": "point defect", "of": {"defect": "O on As's site"}, "method": {"name": "HSE06 supercell at one k-point, with the atoms held where r²SCAN left them after a search in PBEsol, and corrected for its size", "program": "VASP 6.6.1, with our DFT code for the band gap and the permittivities, and pydefect 0.10.1 for the correction", "known_error": "Twenty donors' levels were 0.13 eV from measured ones on average, but the eight deeper than 0.1 eV were 0.3 off and the worst 1.2."}, "notes": ["Charges from +1 to −3 were calculated, in a supercell of 48 atoms whose images lie 10.4 Å apart. There, at one mean-value k-point, away from Γ, VASP relaxed 18 defect structures with PBEsol, and then, with r²SCAN, the best at each charge that the defect held. A relaxation stops, often at its first step in the second functional, once it is predicted to gain under 4 meV more in the first or 8 meV in the second, and that gain is counted. One that runs out of steps may have up to 50 meV left. The size correction (after Kumagai and Oba) uses a static permittivity of 12.3 to 12.4 by axis.", "Only the nearest neighbours are listed, so longer bonds may be left out.", "The remaining notes are on the crystal's structure and ground state.", "The gap in r²SCAN is typically 20 to 30% too narrow, by our tests."], "caution": "The crystal's structure or ground state is in some doubt; see the notes after the results.", "values": {"host_band_gap_eV": 1.85, "stable_charges": [1, -1], "further_charges_may_be_stable": true, "transition_levels": [{"charges": "+1/-1", "above_valence_band_eV": 1.1, "below_conduction_band_eV": 0.75}]}, "structure": {"cell": {"a": 3.93, "c": 19.261}, "sites": [["Ga", "3a", 0, 0, 0], ["Ga", "3a", 0, 0, 0.4952], ["As", "3a", 0, 0, 0.6224], ["P", "3a", 0, 0, 0.1226]], "relaxed_in": "r²SCAN", "starting_structure": "a calculated one from the Materials Project"}, "ground_state": {"method": "r²SCAN", "program": "our DFT code", "energy_above_hull_meV_per_atom": 10, "magnetic_order": "none"}, "notes_on_the_results": {"notes": ["VASP then ran HSE06 on five of the defect's structures and on the perfect cell, with the atoms held. Those are the states that were stable in r²SCAN or might become so, and the hybrid hasn't tested any other charge. The valence-band top is the perfect cell's highest level, moved by r²SCAN's step from its k-point to the true top, and the gap of 1.9 eV is HSE06's by our DFT code.", "As the Fermi level rises through the gap, the defect's charge goes from +1 to −1. (+1/−1) lies 1.10 eV above the valence-band top and 0.75 eV below the conduction-band bottom. It takes more than one electron at once, but there the charge 0 lies 0.09 eV higher, so near that a negative U isn't shown.", "Counting from the valence-band top, the study from r²SCAN's energies, in the same gap, has (+1/−1) at 1.02 eV.", "At a charge of +1, it has 4 Ga at 2.14 to 2.24 Å, where As had 4 Ga at 2.42 to 2.45 Å. At a charge of −1, it has 3 Ga at 1.93 to 2.09 Å, where As had 4 Ga at 2.42 to 2.45 Å (of which 1 Ga is now 2.90 Å away), and lies 0.8 Å off the site, and one Ga atom has moved 0.9 Å towards the defect's site.", "The remaining notes are on the crystal's structure and ground state.", "Another structure of this formula, one from Alexandria in space group I-42d, lies 6 meV per atom below the crystal."]}, "run_times": {"this_property": ["Our DFT code, r²SCAN single point (4 atoms, 108 k-points): 2 s on 4 vCPUs (AMD EPYC 9R45).", "Our DFT code, HSE06 single point with band energies (4 atoms, 196 k-points, bands at 1 k-point): 16 s on 16 vCPUs (AMD EPYC).", "Our DFT code, r²SCAN single point with band energies (4 atoms, 256 k-points, bands at 4 k-points): 5 s on 4 vCPUs (Intel Xeon 6975P-C).", "Our DFT code, r²SCAN DFPT Γ-point phonons, permittivity and Born charges with their ground state (4 atoms, 256 k-points, 864-point k-mesh for the density and further k-points of its own for the field's response): 1.8 min on 4 vCPUs (AMD EPYC).", "pydefect, finite-size charge corrections, 23 runs: 2 to 3 s each on 4 vCPUs, summing to 51 s.", "Its runs, timed or not, include those on the perfect crystal, and the semilocal search for the defect's structures."]}}